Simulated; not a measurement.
{"formula": "Li16Nb2ON8", "space_group": "R-3", "property": "refractive index and optical absorption", "method": {"name": "r²SCAN by independent particles, moved to HSE06's gap, without excitons, local fields, phonons or spin–orbit coupling", "program": "dft", "known_error": "In our tests on 54 crystals with direct gaps over 1.2 eV, it missed the refractive index measured below the gap by 3% on average, while Abbe numbers were about a quarter too high, and absorption near the edge was often only half the measured."}, "notes": ["The onsets share the error of HSE06's gap. In our tests on 35 oxides of early transition metals to which it gave over 4 eV, HSE06's gap was always wider than the measured one, mostly an edge of absorption, by 1.0 eV on average.", "Coordinates of k are in the reciprocal axes of the conventional cell.", "The remaining notes are on the crystal's structure and ground state.", "The gap in r²SCAN is typically 20 to 30% too narrow, by our tests."], "values": {"refractive_index_at_long_wavelengths": 2.15, "electronic_permittivity": 4.61, "refractive_index_at_589_nm": 2.22, "refractive_index_at_589_nm_by_polarisation": {"across c": 2.23, "along c": 2.21}, "birefringence_at_long_wavelengths": 0.013, "birefringence_at_589_nm": 0.017, "abbe_number": 21, "onset_of_direct_absorption_at_1_per_μm_eV": 4.61, "onset_above_band_gap_eV": 0.09, "onset_of_direct_absorption_at_10_per_μm_eV": 4.76, "direct_absorption_at_589_nm_per_μm": 0, "efficiency_of_an_ideal_solar_cell_0.5_μm_thick_by_direct_absorption_percent": 0.0}, "structure": {"cell": {"a": 5.941, "c": 25.288}, "sites": [["Li", "6c", 0, 0, 0.0776], ["Li", "6c", 0, 0, 0.4173], ["Li", "18f", 0.0071, 0.3665, 0.3096], ["Li", "18f", 0.0231, 0.3879, 0.8084], ["Nb", "6c", 0, 0, 0.2495], ["O", "3a", 0, 0, 0], ["N", "6c", 0, 0, 0.3267], ["N", "18f", 0.001, 0.3123, 0.2246]], "relaxed_in": "r²SCAN", "starting_structure": "a calculated one from the Materials Project"}, "ground_state": {"method": "r²SCAN", "program": "dft", "energy_above_hull_meV_per_atom": 0, "magnetic_order": "none"}, "notes_on_the_results": {"notes": ["Every transition is moved up by 0.57 eV, which makes the least direct gap 4.61 eV, as in HSE06. The band gap in HSE06 is 4.53 eV, and without phonons nothing is absorbed between the two.", "The transition across r²SCAN's least direct gap, at a point near k = (0.03, 0.46, 1.24), is weak: its Kane energy 2|p|²/m is 0.03 eV, as a mean over polarisations (0.03 across c and 0.02 along c). The first transition at that point whose mean Kane energy is 1 eV or more lies 0.54 eV higher.", "The polarisations' onsets lie close together: their spread, from where one reaches 1 per μm to where all do, is 0.06 eV.", "Up to 12 eV, the mean ε₂, smoothed, has peaks of 8.5 at 5.6 eV, 8.0 at 6.8 eV and 3.2 at 9.4 eV."]}, "run_times": {"this_property": ["HSE06 single point with band energies (27 atoms, 25 k-points, bands at 5 k-points): 19 s on 16 vCPUs (AMD EPYC).", "r²SCAN single point with independent-particle optics, 2 runs (27 atoms, 81 k-points): 21 s (1 k-point for the optics, 51 empty bands) and 6.8 min (74 empty bands) on 4 vCPUs (AMD EPYC).", "Together these used 34 vCPU-minutes."]}}